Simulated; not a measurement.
{"formula": "TbCoGa", "space_group": "Pnma", "property": "orbital make-up of the electronic states", "method": {"name": "r²SCAN, with Löwdin's projections of the states", "program": "our DFT code", "known_error": "In our tests on 61 crystals, our DFT code and VASP agreed within 0.05 eV on a centre and 1 point on a share nine times in ten, but another choice of orbitals often changes a share by 10 to 60% of itself, and typically moves a centre by 0.1 eV, or by 0.3 for an early metal's d and 0.7 for a metal's p."}, "notes": ["Our DFT code projects the states on free atoms' orbitals, made orthogonal by Löwdin's method, and our own script averages over energy, so counts and shares are approximate.", "A shell's centre is the mean energy of the middle 80% of its filled states, over all its element's atoms, and its marks are the means around their 10% and 90% points. Its count includes its share of the bonds, so a formally empty shell has one too.", "Energies are from the Fermi level, and states are counted down to −12 eV, or −17 for Tb 5d, Ga 4s and Ga 4p. A shell may have gaps between its marks, so its centre is a mean and needn't be a level. Weight in a distant band can pull a mark far out, and the centre too.", "Densities of states are of both spins, and are converged to about 5%, except beside narrow peaks and in dips. Those at the Fermi level are averaged over about 0.1 eV, so beside a steep edge they take in its tail.", "The rest of the states lies in shells that aren't named, such as most elements' outer s, or in no orbital, as between the atoms. Most metals' empty p shells aren't projected on, so their neighbours' counts and shares take in part of that weight.", "The d shell of Tb is wide enough to take in part of the neighbours' states, so its weight in the filled states and at the Fermi level can be too high.", "The remaining notes are on the crystal's structure and ground state.", "Tb is calculated as trivalent, with its 4f electrons held in the core, so their moment and levels are left out. Its PAW file is pslibrary's, regenerated with an added f projector that was set by agreement with VASP.", "r²SCAN puts the magnetic metals Cr, Fe and Co too low in energy beside many of their compounds, so one that has been made can seem unstable, most of all where that element is among its competing phases.", "r²SCAN can give a metal moments that are too large, or that the real one lacks, and can choose the wrong order."], "caution": "The crystal's structure or ground state is in some doubt; see the notes after the results.", "values": {"filled_shells": {"Tb 5d": {"electrons_per_atom": 2.3, "centre_eV": -2.21, "lower_mark_eV": -5.9, "upper_mark_eV": -0.4}, "Co 3d": {"electrons_per_atom": 7.9, "centre_eV": -1.57, "lower_mark_eV": -2.7, "upper_mark_eV": -0.5}, "Ga 4s": {"electrons_per_atom": 1.2, "centre_eV": -6.63, "lower_mark_eV": -8.4, "upper_mark_eV": -2.9}, "Ga 4p": {"electrons_per_atom": 2.3, "centre_eV": -2.53, "lower_mark_eV": -5.3, "upper_mark_eV": -0.5}}, "states_at_the_fermi_level_per_eV_per_atom": 0.48, "mean_states_per_eV_per_atom_in_ranges_from_the_fermi_level": {"−1.5 to 0 eV": 1.18, "−0.3 to 0 eV": 0.71, "0 to 0.3 eV": 0.55, "0 to 1.5 eV": 0.6}, "shares_at_the_fermi_level_percent": {"Co 3d": 47, "Tb 5d": 25, "Ga 4p": 20, "Ga 4s": 1, "the rest": 7}, "states_at_the_fermi_level_per_eV_per_atom_of_its_element": {"Tb 5d": 0.36, "Co 3d": 0.67, "Ga 4s": 0.016, "Ga 4p": 0.28}}, "structure": {"cell": {"a": 6.738, "b": 4.131, "c": 7.613}, "sites": [["Tb", "4c", 0.025, 0.25, 0.1846], ["Co", "4c", 0.2744, 0.25, 0.8786], ["Ga", "4c", 0.154, 0.25, 0.5612]], "relaxed_in": "r²SCAN", "starting_structure": "a calculated one from the Materials Project"}, "ground_state": {"method": "r²SCAN", "program": "our DFT code", "energy_above_hull_meV_per_atom": 100, "magnetic_order_without_4f_moments": "antiferromagnetic"}, "notes_on_the_results": {"notes": ["Within 1.5 eV of the Fermi level the density of states, per eV and atom and averaged over about 0.1 eV, is highest (1.67) at −1.00 eV. It stays above half of that from −2.78 to −0.23 eV, which reaches beyond those 1.5 eV. Within 1.5 eV of the Fermi level it is lowest (0.44) at +0.05 eV.", "The remaining notes are on the crystal's structure and ground state.", "Another structure of this formula, one from OQMD in space group Pnma too but with its atoms arranged differently, lies 67 meV per atom below the crystal.", "In its magnetic order, a distortion strains the crystal by up to 0.4% and shifts atoms by up to 0.01 Å, which is averaged out in the structure that is given."]}, "run_times": {"this_property": ["Our DFT code, r²SCAN single point with density of states (24 atoms, 150 k-points, 720-point k-mesh for the density of states, spin-polarised): 11 min on 16 vCPUs (AMD EPYC)."]}}